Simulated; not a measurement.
{"formula": "AgZn2InS4", "space_group": "I-42m", "property": "surface energy and band edges", "of": {"face": "(0 0 1)", "termination": "half a plane of Zn, with 2 S at 1.28 Å beneath it as cut"}, "method": {"name": "r²SCAN on a slab, with HSE06 for the band edges that are marked so", "program": "dft", "known_error": "In our tests on ten faces, ionisation energies were on average 0.4 eV off in HSE06 and 0.8 in r²SCAN, and up to 1.1 and 1.7 too low (MgO), and seven faces' affinities 0.3 and 0.4 eV off on average, and up to 0.9 and 1.2; the surface energy is untested."}, "notes": ["The cut leaves half of one plane on each side, and a face that ends in a whole plane can have very different values.", "The cut breaks 12.8 Zn–S (2.35 Å) bonds per nm², for the two new faces together.", "The slab is bare and stoichiometric. A learned potential (PET-OMat) chose its cut and starting positions, from which r²SCAN relaxed it, with its middle held. A reconstruction may have been missed.", "The remaining notes are on the crystal's structure and ground state.", "r²SCAN puts Cu's and Ag's filled d levels too high, so such a compound's gap is typically 0.6 to 1.1 eV too narrow, and can close."], "caution": "Some of these results are doubtful; see the notes after them.", "structure": {"cell": {"a": 5.588, "c": 11.236}, "sites": [["Ag", "2a", 0, 0, 0], ["Zn", "4d", 0, 0.5, 0.25], ["In", "2b", 0, 0, 0.5], ["S", "8i", 0.2455, 0.2455, 0.3637]], "relaxed_in": "r²SCAN", "starting_structure": "a calculated one, made by putting other elements into a structure from the Materials Project or the Crystallography Open Database and relaxing it with the learned potential PET-OMat", "slab": {"atoms": 32, "thickness_A": 22.5, "surface_cell": {"a": 5.59, "b": 5.59, "gamma": 90.0}}}, "values": {"surface_energy_J_per_m2": 0.63, "ionisation_energy_eV": 5.68, "electron_affinity_eV": 4.16, "ionisation_energy_hse06_eV": 6.1, "electron_affinity_hse06_eV": 3.92, "gap_at_face_eV": 1.52, "tensile_surface_stress_averaged_over_directions_N_per_m": -0.4, "outer_atoms_move_out_from_slab_middle_A": {"Zn": -1.12}}, "ground_state": {"method": "r²SCAN", "program": "dft", "energy_above_hull_meV_per_atom": 18, "magnetic_order": "none"}, "notes_on_the_results": {"notes": ["Relaxing moves Zn atoms by up to 1.1 Å, so the values are of a face that has rearranged, and may no longer end as it was cut."]}, "run_times": {"this_property": ["The learned potential PET-OMat, first guess at the structure, which DFT may not use (8 atoms): 10 s on 4 vCPUs (AMD EPYC).", "The learned potential PET-OMat, screening and relaxations of candidate slabs, 3 runs (at most 128 atoms): from 49 s (1 face) to 6.4 min (13 faces) on 16 vCPUs (AMD EPYC), summing to 8.8 min.", "r²SCAN single point, 4 runs (cell with vacuum): from 16 s (40 atoms, 9 k-points) to 54 s (64 atoms, 8 k-points) on 16 vCPUs (AMD EPYC), summing to 1.9 min.", "r²SCAN single point, 9 runs: from 10 s (8 atoms, 63 k-points) to 54 s (32 atoms, 16 k-points, cell with vacuum) on 4 vCPUs (AMD EPYC), summing to 4.3 min.", "r²SCAN relaxation in a fixed cell, 6 runs (cell with vacuum): from 9 s (24 atoms, 9 k-points, 4 steps) to 43 s (64 atoms, 6 k-points, 4 steps) on 16 vCPUs (AMD EPYC), summing to 2.4 min.", "r²SCAN single point with band energies, 3 runs (cell with vacuum): from 33 s (40 atoms, 9 k-points, bands at 13 k-points) to 2.1 min (64 atoms, 8 k-points, bands at 18 k-points) on 16 vCPUs (AMD EPYC), summing to 3.5 min.", "r²SCAN single point with band energies (8 atoms, 75 k-points, bands at 1 k-point): 9 s on 4 vCPUs (AMD EPYC).", "HSE06 single point (8 atoms, 75 k-points): 9 s on 16 vCPUs (AMD EPYC).", "HSE06 single point, 3 runs (cell with vacuum): from 2.5 min (24 atoms, 4 k-points) to 26 min (48 atoms, 3 k-points) on 16 vCPUs (AMD EPYC), summing to 31 min.", "Together these used 13 vCPU-hours.", "These runs were for 3 cuts of its faces together."]}}